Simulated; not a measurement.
{"formula": "BaTmPuO6", "space_group": "P-31c", "property": "band gap", "method": {"name": "HSE06, without phonons or spin–orbit coupling", "program": "our DFT code", "known_error": "We have no test on such magnets, and in our tests on four magnetic dioxides of actinides HSE06 missed the measured gap by 0.3 eV on average."}, "notes": ["The least direct gap is taken within one spin.", "Real 4f levels can lie within the gap, and absorb light below it.", "Spin–orbit coupling, which is left out, splits a partly filled f shell, and may change this gap markedly.", "The remaining notes are on the crystal's structure and ground state.", "Tm is calculated as trivalent, with its 4f electrons held in the core, so their moment and levels are left out. Its PAW file is pslibrary's, regenerated with an added f projector that was set by agreement with VASP.", "Tm's empty 4f level may really lie below the conduction band, and narrow the gap.", "A partly filled 5f shell has several states in r²SCAN, and a calculation can end in one that is up to 0.1 eV per atom above the lowest, with another gap and another ranking of the magnetic orders.", "r²SCAN puts the filled 5f levels of plutonium too high and the empty ones too low, so the real gap may be much wider than r²SCAN's, as it was by 1.5 to 2 eV in our tests of three dioxides.", "The ground state's values with spin–orbit coupling are our DFT code's without it, plus the changes that VASP finds in r²SCAN, since our DFT code can't add it with our PAW files that hold 4f electrons in the core.", "r²SCAN can choose the wrong magnetic order, or give one to a crystal that really has none."], "caution": "The crystal's structure or ground state is in some doubt; see the notes after the results.", "structure": {"cell": {"a": 5.721, "c": 11.011}, "sites": [["Ba", "2b", 0, 0, 0], ["Tm", "2c", "1/3", "2/3", 0.25], ["Pu", "2d", "2/3", "1/3", 0.25], ["O", "12i", 0.0277, 0.3891, 0.6503]], "relaxed_in": "r²SCAN", "starting_structure": "a calculated one from the Alexandria database"}, "values": {"band_gap_eV": 3.2, "gap_type": "indirect", "valence_top_at": "Γ", "conduction_bottom_at": "M", "least_direct_gap_eV": 3.24, "least_direct_gap_at": "Γ", "band_gap_with_spin_orbit_eV": null}, "ground_state": {"method": "r²SCAN", "program": "our DFT code", "energy_above_hull_meV_per_atom": 65, "band_gap_eV": 2.03, "band_gap_with_spin_orbit_eV": 1.6, "magnetic_order_without_4f_moments": "ferromagnetic", "kind_of_order_is_decided_in_this_method": false}, "notes_on_the_results": {"notes": ["Both edges belong to the majority spin.", "HSE06 with spin–orbit coupling isn't set up here for magnets. The change that the coupling makes in VASP's r²SCAN would leave a gap of 2.78 eV, but what it does to this partly filled shell there needn't hold in HSE06.", "The remaining notes are on the crystal's structure and ground state.", "The ground state's moments on plutonium are the spins alone, without the orbital moments that spin–orbit coupling brings. The real moments on plutonium, and their order, may be quite different, or they may vanish.", "The magnetic order is undecided, since the lowest states are too close to rank with confidence.", "The gap depends on the order: in r²SCAN and on the same k-points, another state, with opposed spins and no net moment, has a gap that is 0.08 eV wider.", "The ground state's band edges weren't searched for again with spin–orbit coupling, so its gap with that may be too wide."]}, "run_times": {"this_property": ["Our DFT code, HSE06 single point with band energies, 2 runs (18 atoms, 32 k-points, bands at 1 k-point, spin-polarised): 1.7 to 2.0 min each on 16 vCPUs.", "Our DFT code, PBEsol+U single point, 2 runs (18 atoms, 12 k-points, spin-polarised): 6 s each on 4 vCPUs (AMD EPYC).", "Our DFT code, PBEsol+U search for the lowest filling of the orbitals (18 atoms, 12 k-points, spin-polarised, light settings): 66 s on 4 vCPUs (AMD EPYC).", "Together these used 64 vCPU-minutes."]}}